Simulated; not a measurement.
{"formula": "Y2ZrAu6", "space_group": "C2/m", "property": "Bader charges", "method": {"name": "r²SCAN, with Bader's analysis of the density", "program": "our DFT code", "known_error": "In our tests on over 100 crystals, our DFT code's and VASP's mean charges of an element differed by 0.01 e in the median, and by about 0.3 e at most, in perchlorates, where our DFT code's match a calculation with all the electrons."}, "notes": ["Sites are numbered by element in the order of the structure's list, and are given only where an element's atoms differ by 0.05 e or more.", "A Bader charge is not an oxidation state: in a salt it's usually smaller, and in an alloy it also counts how the atoms share the space.", "Our own script averages the atoms' charges, and gives any maximum of the density on a bond between two like atoms of a non-metal or metalloid to those atoms.", "Electrons between the atoms, as in an electride, count as an atom's unless the density has a maximum there.", "The values leave out spin–orbit coupling."], "values": {"mean_charges_e": {"Y": 1.8, "Zr": 1.8, "Au": -0.9}, "charges_of_unlike_sites_e": {"Au1": -0.85, "Au2": -0.92}, "mean_basin_volumes_Å3": {"Y": 14.2, "Zr": 13.9, "Au": 23.6}}, "structure": {"cell": {"a": 5.152, "b": 16.105, "c": 5.129, "beta": 120.1}, "sites": [["Y", "4g", 0, 0.3337, 0], ["Zr", "2c", 0, 0, 0.5], ["Au", "4i", 0.3387, 0, 0.1689], ["Au", "8j", 0.1622, 0.1597, 0.3342]], "relaxed_in": "r²SCAN", "starting_structure": "a calculated one from the Alexandria database"}, "ground_state": {"method": "r²SCAN", "program": "our DFT code", "energy_above_hull_meV_per_atom": 89, "magnetic_order": "none"}, "run_times": {"this_property": ["Our DFT code, r²SCAN single point with Bader charges (9 atoms, 480 k-points): 18 s on 16 vCPUs (Intel Xeon)."]}}